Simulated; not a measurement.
{"formula": "Cs5As2Br2", "space_group": "Cmce", "property": "electric field gradients and quadrupole couplings", "method": {"name": "r²SCAN+rVV10", "program": "dft", "known_error": "In our tests on 74 crystals, none a known magnet or with a U, 83 quadrupole couplings lay typically 10% from the measured ones, but small ones can be far off, and in four salts with nearly degenerate d orbitals Fe's Mössbauer splittings were mostly 1.6 to 3 times too large."}, "notes": ["The gradients are for atoms at rest. Vzz is the tensor's principal value of largest size. A coupling is the size of eQVzz/h, for the isotope's tabulated quadrupole moment Q (Stone, IAEA, INDC(NDS)-0833, 2021). A site's number counts its element's sites in the structure's order.", "The gradients are those of the magnetic state, whose order, uneven filling of the orbitals or slight distortion can give a site a gradient or an asymmetry that the structure's symmetry forbids. Where it makes a site's atoms differ, the largest is given. An NQR line leaves out the hyperfine field of that order, which would split it.", "The remaining notes are on the crystal's structure and ground state.", "r²SCAN+rVV10 can choose the wrong magnetic order, or give one to a crystal that really has none."], "caution": "The crystal's structure or ground state is in some doubt; see the notes after the results.", "values": {"sites": {"Cs1": {"Vzz_1e21_V_per_m2": 4.57, "asymmetry": 0.18, "isotope": "133Cs", "quadrupole_coupling_size_MHz": 0.379, "highest_NQR_line_MHz": 0.081}, "Cs2": {"Vzz_1e21_V_per_m2": 2.21, "asymmetry": 0.53, "isotope": "133Cs", "quadrupole_coupling_size_MHz": 0.183, "highest_NQR_line_MHz": 0.038}, "As": {"Vzz_1e21_V_per_m2": -24.4, "asymmetry": 0.42, "isotope": "75As", "quadrupole_coupling_size_MHz": 183, "highest_NQR_line_MHz": 94.3}, "Br": {"Vzz_1e21_V_per_m2": 1.8, "asymmetry": 0.13, "Vzz_axis": "along a (towards a neighbouring Cs)", "isotope": "79Br", "quadrupole_coupling_size_MHz": 13.4, "highest_NQR_line_MHz": 6.72}}}, "structure": {"cell": {"a": 18.664, "b": 9.057, "c": 9.081}, "sites": [["Cs", "4a", 0, 0, 0], ["Cs", "16g", 0.1399, 0.1757, 0.3252], ["As", "8f", 0, 0.0938, 0.5935], ["Br", "8d", 0.2057, 0, 0]], "relaxed_in": "r²SCAN+rVV10", "starting_structure": "a calculated one from the Alexandria database"}, "ground_state": {"method": "r²SCAN+rVV10", "program": "dft", "energy_above_hull_meV_per_atom": 18, "magnetic_order": "antiferromagnetic"}, "notes_on_the_results": {"notes": ["By Löwdin's projections, Br's p orbital along the axis of Vzz holds 1.79 electrons, and the two across it 1.80 each on average. These counts move charge from anions to cations, so they compare only between sites with like neighbours, and to about 0.03 electron. In our tests an imbalance of under 0.2 electron followed the gradient poorly.", "The remaining notes are on the crystal's structure and ground state.", "In r²SCAN+rVV10, a gap as narrow as this crystal's is often half the real one, or less."]}, "run_times": {"this_property": ["r²SCAN+rVV10 single point with electric field gradients (36 atoms, 72 k-points, spin-polarised): 4.5 min on 16 vCPUs (Intel Xeon).", "r²SCAN+rVV10 single point (36 atoms, 72 k-points, spin-polarised): 7.4 min on 16 vCPUs (Intel Xeon).", "Together these used 3.2 vCPU-hours."]}}